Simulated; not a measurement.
{"formula": "LaPO4", "space_group": "P2_1/c", "property": "relaxed structure and ground state", "method": {"name": "PBE0", "program": "dft", "in_general": "The crystal is relaxed with density functional theory in a plane-wave PAW code, using PBE0, a hybrid functional with a quarter of exact exchange, with spin. DFT starts from a learned potential's guess (PET-MAD or PET-OMat) where that lies near the starting structure, and from the starting structure too where the guess goes far. A few collinear magnetic orders are tried wherever a moment survives, and the relaxation keeps the starting symmetry unless such an order lowers it. All this is at 0 K, for perfectly ordered crystals, without zero-point energy, spin–orbit coupling, a Hubbard U or long-range dispersion forces. Here r²SCAN relaxes each crystal first and searches its magnetic orders. PBE0 then relaxes it again on a coarser k-mesh, and its energy is corrected to the usual mesh by the change that r²SCAN shows between the two. In HSE06, where we tested it, that leaves an error of about 2 meV per atom in an insulator, and up to 20 in a metal. Where both functionals give a crystal no moments and a gap of over 0.15 eV, and r²SCAN shows that the coarser mesh displaces its structure, that is corrected in the same way."}, "values": {"volume_Å3_per_atom": 12.86, "density_g_per_cm3": 5.03, "formation_energy_eV_per_atom": -3.206, "band_gap_eV": 8.27, "least_direct_gap_eV": 8.38, "magnetic_order": "none"}, "structure": {"cell": {"a": 6.498, "b": 7.1, "c": 8.274, "beta": 126.06}, "sites": [["La", "4e", 0.1857, 0.1591, 0.2845], ["P", "4e", 0.3061, 0.6623, 0.1954], ["O", "4e", 0.1163, 0.6713, 0.619], ["O", "4e", 0.1927, 0.5071, 0.25], ["O", "4e", 0.3313, 0.6046, 0.0286], ["O", "4e", 0.4221, 0.2138, 0.1298]], "relaxed_in": "PBE0", "starting_structure": "a measured one from the Crystallography Open Database", "before_relaxation": {"space_group": "P2_1/c", "cell": {"a": 6.503, "b": 7.071, "c": 8.28, "beta": 126.59}, "sites": [["La", "4e", 0.1809, 0.1603, 0.2815], ["P", "4e", 0.3074, 0.6639, 0.1953], ["O", "4e", 0.1165, 0.6685, 0.6201], ["O", "4e", 0.1974, 0.5077, 0.2497], ["O", "4e", 0.327, 0.6071, 0.0252], ["O", "4e", 0.4176, 0.2168, 0.1277]]}}, "measured": ["Measured at an unlisted temperature: a = 6.503 Å, b = 7.071 Å, c = 8.280 Å and β = 126.59° (Ni et al., American Mineralogist 80, 21, 1995; COD 9001647). The relaxed volume is 0.9% larger. In the measured cell, the relaxed fractional coordinates put every atom within 0.04 Å of its measured place."], "notes_on_the_results": {"notes": ["Relaxed LaPO₄: space group P2_1/c, 24 atoms in the primitive cell, 12.86 Å³ per atom, 5.03 g/cm³", "Neighbours: La has 9 O at 2.48 to 2.79 Å [1 more O at 3.25 Å]. P has 4 O (2 at 1.53, 1 at 1.54 and 1 at 1.55 Å). O1 has 1 P at 1.55 Å and 3 La (1 at 2.62, 1 at 2.70 and 1 at 2.79 Å). O2 has 1 P at 1.53 Å and 2 La at 2.49 and 2.54 Å. O3 has 1 P at 1.54 Å and 2 La at 2.50 and 2.58 Å. O4 has 1 P at 1.53 Å and 2 La at 2.48 and 2.54 Å.", "Formation energy: −3.206 eV per atom, from double hcp La (space group P6_3/mmc), black P (space group Cmce; measured enthalpies start from red P or else from white P, which lies higher) and O₂ molecules.", "Magnetism: no moments.", "r²SCAN had relaxed the crystal to 12.86 Å³ per atom.", "Band gap (PBE0): 8.27 eV, indirect, from the zone-boundary point k = (0.5, 0, 0) to Γ. The least direct gap is 8.38 eV, at Γ. On this structure r²SCAN's gap is 5.40 eV, from the zone-boundary point k = (0.5, 0, 0) to a point near k = (0.31, 0, −0.38), and its least direct gap is 5.41 eV. Here k is in the reciprocal axes of the conventional cell."]}, "run_times": {"this_calculation": ["r²SCAN single point, 3 runs (24 atoms): from 10 s to 25 s (both of those: 126 k-points) on 16 vCPUs (Intel Xeon), summing to 47 s.", "r²SCAN single point (24 atoms, 12 k-points): 7 s on 4 vCPUs (Intel Xeon).", "r²SCAN relaxation (24 atoms, 36 k-points, 6 steps): 25 s on 16 vCPUs (Intel Xeon).", "PBE0 relaxation (24 atoms, 12 k-points, 6 steps): 11 min on 16 vCPUs (Intel Xeon).", "r²SCAN single point with band energies, 2 runs (24 atoms, 36 k-points): 20 s (bands at 32 k-points) and 70 s (bands at 90 k-points) on 16 vCPUs (Intel Xeon).", "PBE0 single point with band energies (24 atoms, 3×3×3 k-mesh, bands at 2 k-points): 3.1 min on 16 vCPUs (Intel Xeon).", "Together these used 4.4 vCPU-hours."]}}